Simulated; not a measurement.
{"formula": "Ba4RhSbO8", "space_group": "Cmmm", "property": "point defect", "of": {"defect": "F on O's site", "site": ["O", "4i", 0, 0.158, 0]}, "method": {"name": "r²SCAN supercell at one k-point, searched from several starting structures in PBEsol, relaxed in VASP, given its energies by single points in our DFT code, corrected for its size, and set against HSE06's band edges", "program": "VASP 6.6.1 for the supercells' structures, with our DFT code for their energies, our DFT code for the band edges and the permittivity, and pydefect 0.10.1 for the correction", "known_error": "Twenty donors' levels were 0.15 eV from measured ones on average, but the seven deeper than 0.1 eV were 0.4 off and the worst 1.4; formation energies were 0.5 eV off for Schottky and Frenkel pairs, nearly all in halides, and a like calculation of neutral oxygen vacancies was 0.8 eV off. All those tests but the oxygen vacancies' had VASP's energies for the supercells, and not our DFT code's. The cells weren't relaxed again in our DFT code, which would usually change the energies only slightly."}, "notes": ["Only the nearest neighbours are listed, so longer bonds may be left out."], "caution": "Some of these results are doubtful; see the notes after them.", "values": {"host_band_gap_eV": 1.84, "stable_charges": [1, 0], "further_charges_may_be_stable": true, "transition_levels": [{"charges": "+1/0", "above_valence_band_eV": null, "below_conduction_band_eV": null}], "formation_energy_with_fermi_level_at_valence_band_top_eV": {"+1": -0.65, "0": null}, "formation_energy_with_fermi_level_in_mid_gap_eV": 0.27, "growth_for_these_energies": {"favours_the_defect": "most", "chemical_potentials_from_elements_at_0_K_eV": {"F": -4.35, "O": -1.93}, "in_equilibrium_with": ["elemental Rh", "solid Ba₅Sb₂O₁₀ (structure by analogy)", "solid BaF₂ from the Materials Project"]}}, "structure": {"cell": {"a": 5.76, "b": 13.321, "c": 5.76}, "sites": [["Ba", "4i", 0, 0.3535, 0], ["Ba", "4j", 0, 0.144, 0.5], ["Rh", "2a", 0, 0, 0], ["Sb", "2c", 0.5, 0, 0.5], ["O", "4i", 0, 0.158, 0], ["O", "4j", 0, 0.3509, 0.5], ["O", "8o", 0.2535, 0, 0.2576]], "relaxed_in": "r²SCAN", "starting_structure": "a guess, made by putting other elements into another crystal's structure, and relaxing or resizing it with learned potentials"}, "ground_state": {"method": "r²SCAN", "program": "our DFT code", "energy_above_hull_meV_per_atom": 0, "magnetic_order": "none"}, "notes_on_the_results": {"notes": ["Charges from +1 to −1 were calculated, in a supercell of 84 atoms whose images lie 11.5 Å apart. There, at one mean-value k-point, away from Γ, VASP relaxed eleven defect structures with PBEsol, and then, with r²SCAN, the best at each charge that the defect held. A relaxation stops, often at its first step in the second functional, once it is predicted to gain under 4 meV more in the first or 8 meV in the second, and that gain is counted. One that runs out of steps may have up to 50 meV left. The size correction (after Kumagai and Oba) uses a static permittivity of 12.8 to 15.8 by axis. Of three sites it is on the one that is lowest at a charge of +1, by 0.74 and 1.20 eV in PBEsol. Its other charges were started only there, and on another site its levels may differ.", "Aligned by the mean electrostatic potential, HSE06's valence-band top lies 0.99 eV below r²SCAN's, and its conduction-band bottom 0.44 eV above r²SCAN's, whose gap is 0.42 eV with the supercell's settings. These values leave out spin–orbit coupling, which narrows the ground state's gap by 0.02 eV. Unless it is said below, a deep level stays put while those edges move, so its depth changes by that edge's shift.", "The formation energies and levels are from single points in our DFT code with r²SCAN, at the same k-point, on the structures that VASP relaxed: the perfect cell's and the defect's at a charge of +1. The elements' energies are our DFT code's too, as the chemical potentials are. The structures, the spins, the orbitals that decide which states count and the band masses are VASP's. So are r²SCAN's own gap and band edges above.", "The level (+1/0) isn't settled: at a charge of 0, not every starting structure settled in the search for a distortion that traps its electron. It isn't known whether the defect can turn negative.", "At a charge of +1, it has 1 Rh at 2.22 Å and 5 Ba at 2.65 to 2.97 Å, where O had 1 Rh at 2.10 Å and 5 Ba at 2.60 to 2.89 Å.", "At a charge of −1 the extra electrons spread widely from each of the search's usual starting structures that settled in PBEsol, whose conduction band lies too low. So three distorted starting structures were relaxed again at a k-point where that band lies 0.40 eV higher. None gave a settled structure with those electrons localised in the gap. A DX centre isn't ruled out.", "These further numbers aren't settled. With a calculated band mass of 0.85 free-electron masses, a hydrogen-like model would bind the electron at a charge of 0 by roughly 0.053 eV.", "These numbers aren't settled, and are only for information. With the Fermi level at the valence-band top, the formation energy came out at 1.14 eV or less at a charge of 0. A bound isn't a run's energy, but that of the next charge with a weakly bound carrier added.", "F₂ and O₂ are taken as no richer than at 1000 K and 1 bar, and all else is at 0 K. With the Fermi level less than 0.65 eV above the valence-band top its energy is below zero, so it would form until it had pushed the Fermi level back.", "The remaining notes are on the crystal's structure and ground state.", "In our tests on compounds of Rh, Ir, Pd, Pt or Au with oxygen or a halogen, so narrow a gap in r²SCAN was typically 45 to 65% narrower than HSE06's, which may itself be too wide."]}, "run_times": {"this_property": ["Our DFT code, r²SCAN single point (14 atoms, 48 k-points): 5 s on 4 vCPUs (AMD EPYC).", "Our DFT code, HSE06 single point with band energies (14 atoms, 90 k-points, bands at 4 k-points): 2.3 min on 16 vCPUs (Intel Xeon).", "Our DFT code, r²SCAN single point with band energies (14 atoms, 90 k-points, bands at 4 k-points): 10 s on 4 vCPUs (AMD EPYC).", "Our DFT code, r²SCAN DFPT Γ-point phonons, permittivity and Born charges with their ground state (14 atoms, 200 k-points, further k-points of its own for the field's response): 98 s on 16 vCPUs (AMD EPYC).", "pydefect, finite-size charge corrections, 10 runs: 2 to 3 s each on 4 vCPUs, summing to 23 s.", "Our DFT code, r²SCAN single point, 2 runs (84 atoms, 1 k-point): 43 s (charged cell) and 43 s on 4 vCPUs (Intel Xeon).", "Its runs, timed or not, include those on the perfect crystal, and any on an element, but not those behind its hull of competing phases."]}}